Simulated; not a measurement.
{"formula": "Y2InSn3", "space_group": "Cmmm", "property": "plasma frequency and Fermi velocity", "method": {"name": "r²SCAN", "program": "The DFT code and BoltzTraP2 26.3.1", "known_error": "In our tests on 28 metals, its plasma frequencies missed the measured ones by 13% in the median and were mostly too high, most of all in the magnets Fe and FeSn, at 1.7 and 2.6 times the measured."}, "notes": ["BoltzTraP2 interpolated the bands from 240 irreducible k-points. The sums over the Fermi surface are at 300 K, without spin–orbit coupling. The plasma frequency is Drude's, unscreened. All electrons are taken to have one mean free path λ, which isn't calculated. Correlations that make electrons heavier are left out."], "structure": {"cell": {"a": 4.358, "b": 15.506, "c": 4.595}, "sites": [["Y", "4i", 0, 0.3515, 0], ["In", "2c", 0.5, 0, 0.5], ["Sn", "2a", 0, 0, 0], ["Sn", "4j", 0, 0.1801, 0.5]], "relaxed_in": "r²SCAN", "starting_structure": "a calculated one from the Alexandria database"}, "values": {"plasma_frequency_eV": 5.08, "rms_fermi_velocity_1e5_m_per_s": 7.77, "resistivity_times_mean_free_path_1e-16_ohm_m2": 16.0, "lowest_plasma_frequency_eV": 4.65, "highest_plasma_frequency_eV": 5.64, "resistivity_times_mean_free_path_along_best_axis_1e-16_ohm_m2": 13.0, "resistivity_times_mean_free_path_along_worst_axis_1e-16_ohm_m2": 19.2}, "ground_state": {"method": "r²SCAN", "program": "dft", "energy_above_hull_meV_per_atom": 19, "magnetic_order": "none"}, "notes_on_the_results": {"notes": ["The plasma frequency is 5.64 eV along b, 4.91 along c and 4.65 along a, with a root mean square of 5.08. On their own k-mesh, these sums have 0.42 states per eV and atom at the Fermi level.", "The resistivity times λ is 13.0 × 10⁻¹⁶ Ω m² along b, 17.1 along c and 19.2 along a, with a harmonic mean of 16.0."]}, "run_times": {"this_property": ["r²SCAN single point with band energies (6 atoms, 270 k-points, bands at 96 k-points): 22 s on 4 vCPUs (AMD EPYC).", "r²SCAN single point with band energies, 2 runs (6 atoms, 270 k-points): 11 s (bands at 240 k-points) and 14 s (bands at 320 k-points) on 16 vCPUs (AMD EPYC).", "BoltzTraP2, band interpolation and Boltzmann transport, 2 runs (6 atoms): 8 s (4 bands, 96 irreducible k-points) and 11 s (5 bands, 240 irreducible k-points) on 4 vCPUs (AMD EPYC).", "Together these used 9.4 vCPU-minutes."]}}